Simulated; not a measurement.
{"formula": "CsLiSO3·2H2O", "space_group": "Cm", "property": "lattice thermal conductivity", "of": {"temperature_K": 600}, "method": {"name": "the phonons' Boltzmann equation by relaxation times, with three-phonon and isotope scattering, and wave-like tunnelling between branches, on forces from r²SCAN", "program": "The DFT code and phono3py 4.13, with our own scripts for the force constants", "known_error": "In our tests near 300 K, some in PBEsol, crystals that were too anharmonic for this method or had imaginary modes came out at 0.3 to 4 times the measured value."}, "notes": ["Hydrogen's zero-point motion is large, and its effect on the force constants is left out. An element's sites are numbered in the order in which the structure lists them.", "Wavevectors q are in the reciprocal axes of the conventional cell.", "The remaining notes are on the crystal's structure and ground state.", "The gap in r²SCAN is typically 20 to 30% too narrow, by our tests."], "caution": "Some of these results are doubtful; see the notes after them.", "values": {"conductivity_W_per_m_K": null}, "structure": {"cell": {"a": 11.914, "b": 5.655, "c": 4.766, "beta": 108.67}, "sites": [["Cs", "2a", 0, 0, 0], ["Li", "2a", 0.3216, 0, 0.3788], ["H", "2a", 0.5413, 0, 0.4515], ["H", "2a", 0.5417, 0, 0.7859], ["H", "4b", 0.2363, 0.1347, 0.7816], ["S", "2a", 0.7405, 0, 0.2804], ["O", "2a", 0.2247, 0, 0.6454], ["O", "2a", 0.4903, 0, 0.5781], ["O", "2a", 0.6044, 0, 0.1691], ["O", "4b", 0.2763, 0.2841, 0.1341]], "relaxed_in": "r²SCAN", "starting_structure": "a measured one from the Crystallography Open Database"}, "ground_state": {"method": "r²SCAN", "program": "dft", "energy_above_hull_meV_per_atom": 45, "magnetic_order": "none"}, "notes_on_the_results": {"notes": ["The conductivity isn't settled, since the fitted force constants give imaginary phonons, among them one of 11i cm⁻¹ at q = (2/5, 0, −1/11) (in the Brillouin zone of Cm), moving the atoms mostly along b, with 52% of its kinetic energy on Cs, 32% on O (11% on O4) and 12% on S, so the crystal may be unstable at 0 K in this method, though the error from the fit or the k-points can be as large in a soft mode.", "With the imaginary modes simply left out, phono3py gives 0.80 W/(m K) at 600 K, as a mean over directions, with principal values from 0.56 to 0.92. That is by relaxation times and tunnelling, and without four-phonon scattering. It may be far off, and counts as no value. In our test in DFT, five real crystals with modes of up to 110i cm⁻¹ came out at 0.3 to 1.9 times their measured conductivities.", "In its harmonic spectrum, by frozen waves, a mode at Γ or on the zone's boundary is too soft, beside the calculation's noise, to be sure of its frequency or that it's real."]}, "run_times": {"this_property": ["Drawing of randomly displaced supercells: 2 s on 4 vCPUs (AMD EPYC).", "r²SCAN single point, 98 runs: from 6 s (36 atoms, 2×2×2 k-mesh) to 19 s (48 atoms, 2×2×2 k-mesh) on 4 vCPUs (AMD EPYC), summing to 19 min.", "r²SCAN single point, 48 runs: from 5 s (60 atoms, 6 k-points) to 11 s (60 atoms, 12 k-points) on 16 vCPUs (AMD EPYC), summing to 6.4 min.", "r²SCAN DFPT permittivity and Born charges with their ground state (12 atoms, 60 k-points, further k-points of its own for the field's response): 10 s on 16 vCPUs (AMD EPYC).", "phono3py, harmonic phonons, after a fit of force constants to given forces (12 atoms, 990 q-points): 4.6 min on 16 vCPUs (AMD EPYC).", "phono3py, phonon Boltzmann transport by relaxation times with three-phonon scattering, after a fit of force constants to given forces (12 atoms, 990 q-points): 12 min on 16 vCPUs (AMD EPYC).", "Together these used 7.4 vCPU-hours."]}}